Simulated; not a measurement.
{"formula": "Ag3(AsF6)I2", "space_group": "C2/m", "property": "refractive index and optical absorption", "method": {"name": "r²SCAN+rVV10 by independent particles, moved to HSE06's gap, without excitons, local fields, phonons or spin–orbit coupling", "program": "dft", "known_error": "In our tests on 54 crystals with direct gaps over 1.2 eV, it missed the refractive index measured below the gap by 3% on average, while Abbe numbers were about a quarter too high, and absorption near the edge was often only half the measured."}, "notes": ["If p, d or f levels of I form a band edge, spin–orbit coupling mixes them, which can brighten a weak or forbidden transition, though not one that parity forbids, and can shrink the spread between polarisations.", "The onsets share the error of HSE06's gap. In our tests on 80 compounds of Cu or Ag, HSE06 missed the measured gap by 0.35 eV on average, and was usually too narrow.", "The remaining notes are on the crystal's structure and ground state.", "r²SCAN+rVV10 puts Cu's and Ag's filled d levels too high, so such a compound's gap is typically 1 to 2 eV too narrow, and can close."], "structure": {"cell": {"a": 13.788, "b": 7.182, "c": 4.653, "beta": 91.01}, "sites": [["Ag", "2a", 0, 0, 0], ["Ag", "4f", 0.25, 0.25, 0.5], ["As", "2d", 0, 0.5, 0.5], ["I", "4i", 0.1911, 0, 0.0973], ["F", "4i", 0.3991, 0, 0.7198], ["F", "8j", 0.0548, 0.3272, 0.7109]], "relaxed_in": "r²SCAN+rVV10", "starting_structure": "a calculated one from the Alexandria database"}, "values": {"refractive_index_at_long_wavelengths": 1.92, "electronic_permittivity": 3.69, "refractive_index_at_589_nm": 1.98, "refractive_index_at_589_nm_by_polarisation": {"at 20° from a": 1.91, "along b": 1.97, "at 21° from c": 2.06}, "birefringence_at_long_wavelengths": 0.128, "birefringence_at_589_nm": 0.151, "abbe_number": 21, "onset_of_direct_absorption_at_1_per_μm_eV": 4.11, "onset_above_band_gap_eV": 1.29, "onset_of_direct_absorption_at_10_per_μm_eV": 4.65, "direct_absorption_at_589_nm_per_μm": 0, "efficiency_of_an_ideal_solar_cell_0.5_μm_thick_by_direct_absorption_percent": 1.2}, "ground_state": {"method": "r²SCAN+rVV10", "program": "dft", "energy_above_hull_meV_per_atom": 0, "magnetic_order": "none"}, "notes_on_the_results": {"notes": ["Every transition is moved up by 0.76 eV, which makes the least direct gap 2.82 eV, as in HSE06. That is also its band gap.", "The transition across r²SCAN+rVV10's least direct gap, at Γ, is forbidden or nearly so: its Kane energy 2|p|²/m is under 0.01 eV. The first transition at that point whose mean Kane energy is 1 eV or more lies 1.68 eV higher.", "Direct absorption that is under 1 per μm, but can still matter in a thick piece, begins at the least direct gap of 2.82 eV.", "Some polarisation reaches 1 per μm at 4.01 eV, and at 4.46 eV all of them do, a spread of 0.45 eV. The first polarisation lies at 11° from c and the last at 21° from a, 80° apart.", "Up to 10 eV, the mean ε₂, smoothed by 0.1 eV, has peaks of 4.2 at 6.3 eV and 4.2 at 8.1 eV.", "Sunlight (AM1.5G) offers 2.9 mA/cm² above the band gap of 2.82 eV, of which a film 500 nm thick on a mirror, with no reflection at its front, absorbs 0.5. With only the radiative loss of a perfect absorber with that gap, a film's efficiency would be 1.2%."]}, "run_times": {"this_property": ["HSE06 single point (12 atoms, 48 k-points): 26 s on 16 vCPUs (Intel Xeon).", "r²SCAN+rVV10 single point with independent-particle optics (12 atoms, 64 k-points, 120 bands, k·p interpolation between the k-points): 30 s on 4 vCPUs (AMD EPYC).", "r²SCAN+rVV10 single point with independent-particle optics (12 atoms, 64 k-points, 1 k-point for the optics, 20 empty bands): 16 s on 4 vCPUs (AMD EPYC).", "Together these used 10 vCPU-minutes."]}}